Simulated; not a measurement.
{"formula": "Co3Te8", "space_group": "R-3", "property": "orbital make-up of the electronic states", "method": {"name": "r²SCAN, with Löwdin's projections of the states", "program": "our DFT code", "known_error": "In our tests on 61 crystals, our DFT code and VASP agreed within 0.05 eV on a centre and 1 point on a share nine times in ten, but another choice of orbitals often changes a share by 10 to 60% of itself, and typically moves a centre by 0.1 eV, or by 0.3 for an early metal's d and 0.7 for a metal's p."}, "notes": ["Our DFT code projects the states on free atoms' orbitals, made orthogonal by Löwdin's method, and our own script averages over energy, so counts and shares are approximate.", "A shell's centre is the mean energy of the middle 80% of its filled states, over all its element's atoms, and its marks are the means around their 10% and 90% points. Its count includes its share of the bonds, so a formally empty shell has one too.", "Energies are from the Fermi level, and states are counted down to −12 eV, or −17 for Te 5s and Te 5p. A shell may have gaps between its marks, so its centre is a mean and needn't be a level. Weight in a distant band can pull a mark far out, and the centre too.", "Densities of states are of both spins, and are converged to about 5%, except beside narrow peaks and in dips. Those at the Fermi level are averaged over about 0.1 eV, so beside a steep edge they take in its tail.", "The rest of the states lies in shells that aren't named, such as most elements' outer s, or in no orbital, as between the atoms. Most metals' empty p shells aren't projected on, so their neighbours' counts and shares take in part of that weight.", "These states are calculated without spin–orbit coupling, which would split Te 5p.", "The remaining notes are on the crystal's structure and ground state.", "r²SCAN can give a metal moments that are too large, or that the real one lacks, and can choose the wrong order."], "caution": "The crystal's structure or ground state is in some doubt; see the notes after the results.", "values": {"filled_shells": {"Co 3d": {"electrons_per_atom": 7.9, "centre_eV": -1.86, "lower_mark_eV": -3.6, "upper_mark_eV": -0.9}, "Te 5s": {"electrons_per_atom": 1.9, "centre_eV": -11.7, "lower_mark_eV": -13.5, "upper_mark_eV": -7.4}, "Te 5p": {"electrons_per_atom": 4.1, "centre_eV": -3.52, "lower_mark_eV": -6.6, "upper_mark_eV": -1.0}}, "states_at_the_fermi_level_per_eV_per_atom": 0.18, "mean_states_per_eV_per_atom_in_ranges_from_the_fermi_level": {"−1.5 to 0 eV": 0.9, "−0.3 to 0 eV": 0.19, "0 to 0.3 eV": 0.22, "0 to 1.5 eV": 0.54}, "shares_at_the_fermi_level_percent": {"Te 5p": 55, "Co 3d": 38, "Te 5s": 4, "the rest": 4}, "states_at_the_fermi_level_per_eV_per_atom_of_its_element": {"Co 3d": 0.25, "Te 5s": 0.01, "Te 5p": 0.14}}, "structure": {"cell": {"a": 9.087, "c": 10.841}, "sites": [["Co", "9d", 0.5, 0, 0.5], ["Te", "6c", 0, 0, 0.1329], ["Te", "18f", 0.0041, 0.2599, 0.6255]], "relaxed_in": "r²SCAN", "starting_structure": "a calculated one, made by putting other elements into a structure from the Materials Project or the Crystallography Open Database and relaxing it with the learned potential PET-OMat"}, "ground_state": {"method": "r²SCAN", "program": "our DFT code", "energy_above_hull_meV_per_atom": 39, "magnetic_order": "ferromagnetic", "kind_of_order_is_decided_in_this_method": false}, "notes_on_the_results": {"notes": ["Within 1.5 eV of the Fermi level the density of states, per eV and atom and averaged over about 0.1 eV, is highest (1.81) at the lower end of that range. Within 1.5 eV of the Fermi level it is lowest (0.17) at −0.10 eV.", "The remaining notes are on the crystal's structure and ground state.", "The magnetic order is undecided, since the lowest states are too close to rank with confidence."]}, "run_times": {"this_property": ["Our DFT code, r²SCAN single point with density of states (11 atoms, 6×6×6 k-mesh, 11×11×11 k-mesh for the density of states, spin-polarised): 81 s on 16 vCPUs (AMD EPYC)."]}}